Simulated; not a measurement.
{"guest": "Al", "face": "Ti(0001)", "about": "Al in place of Ti, from the face inwards. That bears on whether it gathers at the face of a growing film of Ti, or is buried in it.", "method": "Plane-wave PAW DFT in VASP 6.6.1, with its usual datasets at 450 eV. rev-vdW-DF2 made the structures, from the proposals of the learned potential PET-MAD. RPBE, BEEF-vdW and r²SCAN+rVV10 are single points on those, with all lengths scaled to each one's own lattice. The face is an ideal one, in a small cell with no other defect, and energies are electronic unless they say otherwise. The slab is Ti42, 11.5 Å thick with its lowest 14 atoms held, in a cell of 0.51 nm² by 25 Å. Its k-mesh is 3×3 for structures and 5×5 for energies, which are extrapolated from a Gaussian smearing of 0.2 eV, and have a dipole correction. The slab's runs have no spin, and each state was tested for a magnet from one start in rev-vdW-DF2. Against rev-vdW-DF2's, lengths are +1.8% in RPBE, +0.7% in BEEF-vdW, +0.6% in r²SCAN+rVV10. The guest is counted from solid Al, and the atom that it replaces from solid Ti.", "search": "One Ti atom was replaced in each of 3 of its planes. At each site, PET-MAD relaxed 32 starts up to 1.5 Å off the site, and DFT the lowest one or two that stayed within 2.4 Å of it and left the other atoms on theirs. Any structure in which whole planes of the film had slid was set aside, even if lower, since these values are for the unfaulted film. The guest may be lower between the atoms, on top of the face, or where a neighbour has filled the site, none of which is sought here, and nor is any barrier.", "known_errors": ["Our check against measurements, mostly quoted ones, had only lone atoms in pure metals, with no halogen and only two on a lattice site. It added the interstitials' zero-point energies. For the deepest H's energy against the enthalpy of solution in the bulk, in 14 cases (H), rev-vdW-DF2 was off by a mean 0.11 eV (24% of their mean size), and by 21% in the changes between them, which met our mark. The first figure is 42% in RPBE, 52% in BEEF-vdW and 23% in r²SCAN+rVV10. For the face's state against the deepest, beside the enthalpy of segregation, in 15 cases (C, S, Si and H), rev-vdW-DF2 was off by a mean 0.29 eV (23% of their mean size), and by 56% in the changes between them, which missed our mark. The first figure is 25% in RPBE, 25% in BEEF-vdW and 30% in r²SCAN+rVV10. Those on a lattice site were off by 0.70 eV (50%) and 0.75 eV (79%), against measurements that we had marked beforehand as weak.", "In random samples, the differences between a case's states and tops moved by a mean 0.01 eV (1% of their mean size) and at most 0.10 eV, in 174 cases, with two more k-points each way in rev-vdW-DF2. Lone atoms' formation energies then moved by a mean 0.01 eV (1% of their mean size) and at most 0.14 eV, in 171 cases. The Bader charges' grid wasn't tested.", "Our DFT code, a second code with its own datasets, differed on the energies between states and tops by a mean 0.02 eV (1% of their mean size) and at most 0.14 eV, in 122 cases, and in r²SCAN+rVV10 by a mean 0.02 eV (1% of their mean size) and at most 0.15 eV, in 122 cases. It didn't repeat the formation energies.", "On lattice sites, a larger slab moved those differences in rev-vdW-DF2 by a mean 0.11 eV (13% of their mean size) and at most 0.53 eV, in 18 cases, and the formation energies by a mean 0.09 eV (5% of their mean size) and at most 0.59 eV, in 20 cases.", "Between the atoms, a larger slab moved those differences in rev-vdW-DF2 by a mean 0.08 eV (4% of their mean size) and at most 0.37 eV, in 9 cases, and the formation energies by a mean 0.05 eV (4% of their mean size) and at most 0.20 eV, in 9 cases.", "With three times the starts, on the same potential, 1 of 119 states and 1 of 15 tops were new or over 0.05 eV lower."], "sites": [{"site_under_the_outermost_atoms_Å": 0.0, "the_guest_lies": "in the site", "formation_energy_eV": {"rev-vdW-DF2": -1.33, "RPBE": -1.28, "BEEF-vdW": -1.31, "r²SCAN+rVV10": -1.49, "range": "0.21 eV, 16% of their mean size", "signs": "agree"}, "energy_over_that_at_4.5_Å_eV": {"rev-vdW-DF2": -0.32, "RPBE": -0.32, "BEEF-vdW": -0.32, "r²SCAN+rVV10": -0.41, "range": "0.09 eV, 26% of their mean size", "signs": "agree"}, "in_rev-vdW-DF2": {"move_off_the_site_Å": 0.22, "height_over_the_clean_face's_outermost_atoms_Å": 0.22, "nearest_neighbours_Å": {"Ti": [2.89, 2.89, 2.89, 2.89, 2.89, 2.9, 2.9, 2.91, 2.91]}, "bader_charge_e": -0.86, "largest_move_of_a_film_atom_Å": 0.08, "it_and_its_neighbours_Å": "Al 0.00 0.00 0.22; Ti 1.63 -0.32 -2.15; Ti -1.10 -1.25 -2.15; Ti -0.53 1.57 -2.15; Ti -2.20 1.87 -0.04; Ti -0.52 -2.84 -0.04; Ti 2.72 0.97 -0.04; Ti 0.58 2.83 -0.04; Ti -2.74 -0.91 -0.04; Ti 2.16 -1.92 -0.04"}}, {"site_under_the_outermost_atoms_Å": 2.2, "the_guest_lies": "in the site", "formation_energy_eV": {"rev-vdW-DF2": -0.83, "RPBE": -0.81, "BEEF-vdW": -0.84, "r²SCAN+rVV10": -0.94, "range": "0.13 eV, 15% of their mean size", "signs": "agree"}, "energy_over_that_at_4.5_Å_eV": {"rev-vdW-DF2": 0.17, "RPBE": 0.15, "BEEF-vdW": 0.15, "r²SCAN+rVV10": 0.14, "range": "0.03 eV, 20% of their mean size", "signs": "agree"}, "in_rev-vdW-DF2": {"move_off_the_site_Å": 0.11, "height_over_the_clean_face's_outermost_atoms_Å": -2.27, "nearest_neighbours_Å": {"Ti": [2.74, 2.75, 2.75, 2.81, 2.81, 2.81, 2.87, 2.87, 2.87, 2.88, 2.89, 2.89]}, "bader_charge_e": -0.9, "largest_move_of_a_film_atom_Å": 0.11, "it_and_its_neighbours_Å": "Al 0.00 0.00 -2.27; Ti 1.05 1.18 -0.03; Ti 0.50 -1.50 -0.03; Ti -1.55 0.32 -0.03; Ti 1.07 1.26 -4.54; Ti 0.55 -1.56 -4.54; Ti -1.63 0.30 -4.54; Ti 2.72 0.91 -2.18; Ti -2.15 1.90 -2.18; Ti -0.57 -2.81 -2.18; Ti 2.18 -1.88 -2.15; Ti 0.54 2.83 -2.15; Ti -2.72 -0.95 -2.15"}}, {"site_under_the_outermost_atoms_Å": 4.5, "the_guest_lies": "in the site", "formation_energy_eV": {"rev-vdW-DF2": -1.0, "RPBE": -0.96, "BEEF-vdW": -0.99, "r²SCAN+rVV10": -1.08, "range": "0.12 eV, 12% of their mean size", "signs": "agree"}, "in_rev-vdW-DF2": {"move_off_the_site_Å": 0.02, "height_over_the_clean_face's_outermost_atoms_Å": -4.5, "nearest_neighbours_Å": {"Ti": [2.83, 2.83, 2.83, 2.83, 2.83, 2.83, 2.88, 2.88, 2.88, 2.9, 2.9, 2.9]}, "bader_charge_e": -1.11, "largest_move_of_a_film_atom_Å": 0.08, "it_and_its_neighbours_Å": "Al 0.00 0.00 -4.50; Ti -1.07 -1.24 -6.81; Ti 1.61 -0.31 -6.81; Ti -0.54 1.55 -6.80; Ti -0.53 1.55 -2.19; Ti 1.60 -0.32 -2.19; Ti -1.08 -1.23 -2.19; Ti -2.20 1.86 -4.53; Ti 2.71 0.98 -4.54; Ti -0.51 -2.84 -4.54; Ti 0.57 2.84 -4.55; Ti 2.18 -1.92 -4.55; Ti -2.75 -0.93 -4.55"}}], "doubts": ["Some of these results are doubtful; see the notes after them."], "notes_on_the_results": {"doubts": ["The clean slab is 0.02 eV lower with spin in rev-vdW-DF2, with a moment of 5.1 μB. Every method's energy includes that gain, and the structure wasn't relaxed with it."]}, "run_times": ["rev-vdW-DF2 single points on a crystal at several volumes in VASP, 2 runs (1 to 2 atoms): 364 to 539 s each on 16 vCPUs (AMD EPYC).", "RPBE single points on a crystal at several volumes in VASP, 2 runs (1 to 2 atoms): 19 to 63 s each on 16 vCPUs (AMD EPYC).", "BEEF-vdW single points on a crystal at several volumes in VASP, 2 runs (1 to 2 atoms): 347 to 542 s each on 16 vCPUs (AMD EPYC).", "r²SCAN+rVV10 single points on a crystal at several volumes in VASP, 2 runs (1 to 2 atoms): 100 to 160 s each on 16 vCPUs (AMD EPYC).", "a search with the learned potential PET-MAD, 4 runs (42 atoms): 29 to 42 s each on 16 vCPUs (AMD EPYC).", "rev-vdW-DF2 relaxation of a slab in VASP, with the learned potential PET-MAD choosing the steps, 5 runs (42 atoms): 1,435 to 2,024 s each on 16 vCPUs (AMD EPYC, Intel Xeon).", "rev-vdW-DF2 single point on a slab in VASP, with Bader's charges by critic2, 4 runs (42 atoms): 1,394 to 3,262 s each on 16 vCPUs (AMD EPYC).", "RPBE, BEEF-vdW and r²SCAN+rVV10 single points on a slab in VASP, 4 runs (42 atoms): 4,676 to 7,223 s each on 16 vCPUs (AMD EPYC, Intel Xeon).", "rev-vdW-DF2 test for spin in VASP, 4 runs (42 atoms): 7,732 to 10,992 s each on 16 vCPUs (AMD EPYC, Intel Xeon)."]}